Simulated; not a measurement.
{"formula": "Sc5ZrC4", "space_group": "C2/m", "property": "relaxed structure and formation energy", "method": {"name": "r²SCAN", "program": "dft", "known_error": "On alloys and other crystals with few anions or none in our tests, it missed measured formation enthalpies by 0.05 eV per atom and volumes by 1.5% on average. Its competing phases and elements may have used any of our builds. Put on one zero, their energies agreed within 0.13 meV per atom in nine of ten, but about one magnetic run in fifty ended in another state."}, "notes": ["A learned potential took the relaxation's first steps, and DFT finished it. No distortion of lower symmetry was looked for, except any that an order of spins or orbitals brings, so the crystal may be unstable against one.", "In our tests the cohesive energies of 22 transition metals missed by 0.4 eV per atom on average, and a compound carries its elements' errors in proportion.", "The states at the Fermi level are averaged over about 0.1 eV.", "A label such as Sc1 counts that element's sites, in the structure's order.", "Our list of phases has no other structure of this formula, so none was compared."], "values": {"formation_energy_eV_per_atom": -0.666, "energy_above_hull_meV_per_atom": 20, "cohesive_energy_eV_per_atom": 6.29, "band_gap_eV": 0.0, "states_at_fermi_level_per_eV_per_atom": 0.19, "unenhanced_sommerfeld_coefficient_mJ_per_K2_per_mol_of_atoms": 0.45, "density_g_per_cm3": 3.85, "volume_Å3_per_atom": 15.72, "magnetic_order": "antiferromagnetic", "kind_of_order_is_decided_in_this_method": false, "net_moment_μB_per_formula_unit": 0.0, "dimensions_of_bonding": 3, "is_polar": false, "nearest_neighbours_Å": {"Sc–C": 2.24, "Zr–C": 2.37}, "neighbours": {"Sc1": "4 C at 2.34 Å, 10 Sc (4 at 3.32, 2 at 3.33 and 4 at 3.43 Å) and 2 Zr at 3.34 Å", "Sc2": "4 C (2 at 2.27, 1 at 2.33 and 1 at 2.36 Å), 10 Sc at 3.05 to 3.64 Å and 2 Zr at 3.26 Å", "Sc3": "3 C (2 at 2.24 and 1 at 2.26 Å), 10 Sc at 3.05 to 3.64 Å and 2 Zr at 3.19 Å", "Zr": "6 C (2 at 2.37 and 4 at 2.38 Å), 10 Sc (4 at 3.19, 4 at 3.26 and 2 at 3.34 Å) and 2 Zr at 3.33 Å [ZrC₆ octahedron]", "C1": "5 Sc (2 at 2.24, 2 at 2.27 and 1 at 2.33 Å) and 1 Zr at 2.37 Å", "C2": "4 Sc (1 at 2.26, 2 at 2.34 and 1 at 2.36 Å) and 2 Zr at 2.38 Å"}, "lowest_mixture_of_other_formulas": [{"formula": "Sc2C", "space_group": "R-3m", "share_of_atoms": 0.45, "formation_energy_eV_per_atom": -0.579, "structure_is_by_analogy": true}, {"formula": "Sc4C3", "space_group": "I-43d", "share_of_atoms": 0.35, "formation_energy_eV_per_atom": -0.641, "structure_is_from": "the Materials Project"}, {"formula": "ZrC", "space_group": "Fm-3m", "share_of_atoms": 0.2, "formation_energy_eV_per_atom": -1.003, "structure_is_from": "the Materials Project"}], "energy_above_that_mixture_meV_per_atom": 20}, "structure": {"cell": {"a": 14.475, "b": 3.331, "c": 6.69, "beta": 102.89}, "sites": [["Sc", "2a", 0, 0, 0], ["Sc", "4i", 0.3326, 0, 0.6434], ["Sc", "4i", 0.341, 0, 0.1918], ["Zr", "2c", 0, 0, 0.5], ["C", "4i", 0.1679, 0, 0.5884], ["C", "4i", 0.4995, 0, 0.7548]], "relaxed_in": "r²SCAN", "before_relaxation": {"source": "a calculated one from the Alexandria database", "space_group": "C2/m", "cell": {"a": 14.506, "b": 3.335, "c": 6.693, "beta": 102.96}, "sites": [["Sc", "2a", 0, 0, 0], ["Sc", "4i", 0.3326, 0, 0.6435], ["Sc", "4i", 0.3408, 0, 0.1902], ["Zr", "2c", 0, 0, 0.5], ["C", "4i", 0.1683, 0, 0.59], ["C", "4i", 0.4993, 0, 0.7557]]}}, "notes_on_the_results": {"notes": ["The hull is built from a list of measured and predicted phases of these elements, in the same method. Most of those were relaxed by a learned potential and then loosely by DFT, which in a few left the potential's cell as it was. Unlike the crystal, the competing phases and elements weren't searched for opposed orders of spins that no one atom holds, which could lower some of them.", "The formation energy is relative to hcp Sc (ferromagnetic in r²SCAN, unlike the real metal; the moments lower that metal by about 40 meV per Sc atom), ω-Zr (lower in r²SCAN than its usual form) and graphite.", "The relaxed crystal is itself among the listed phases, one from Alexandria.", "The magnetic order is undecided, since the lowest states are too close to rank with confidence. Each spin is spread over several atoms or lies between them. The spin density's absolute value adds up to 1.33 μB per formula unit, and the moments within atomic spheres, without their signs, to 0.29. The state that counts as parallel spins has a net moment of 1.11 μB per formula unit. DFT often gives a metal weak moments that the real one lacks, so this one's may not be real.", "It has no gap, as the valence and conduction bands overlap, by at least 0.42 eV."]}, "run_times": {"relaxation_and_ground_state": ["The learned potential PET-MAD, first guess at the structure, which DFT may not use (10 atoms): 12 s on 4 vCPUs (AMD EPYC).", "r²SCAN single point, 24 runs: from 9 s (10 atoms, 240 k-points, light settings) to 4.7 min (20 atoms, 320 k-points, spin-polarised) on 4 vCPUs, summing to 37 min.", "r²SCAN single point, 6 runs: from 10 s (10 atoms, 240 k-points, spin-polarised, light settings) to 3.1 min (20 atoms, 768 k-points, spin-polarised) on 16 vCPUs, summing to 5.5 min.", "r²SCAN relaxation, 2 runs (10 atoms, 270 k-points): 10 s (4 steps) and 21 s (spin-polarised, 5 steps) on 16 vCPUs (AMD EPYC).", "r²SCAN single point with band energies (20 atoms, 320 k-points, bands at 232 k-points, spin-polarised): 2.5 min on 16 vCPUs (Intel Xeon).", "r²SCAN single point with band energies, 2 runs (20 atoms, 320 k-points, spin-polarised): 5.2 min (bands at 49 k-points) and 6.2 min (bands at 26 k-points) on 4 vCPUs (Intel Xeon).", "Together these used 5.5 vCPU-hours."]}}